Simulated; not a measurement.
{"formula": "RaBiO2Br", "space_group": "Cmcm", "property": "orbital make-up of the electronic states", "method": {"name": "r²SCAN+rVV10, with Löwdin's projections of the states", "program": "our DFT code", "known_error": "In our tests on 61 crystals, our DFT code and VASP agreed within 0.05 eV on a centre and 1 point on a share nine times in ten, but another choice of orbitals often changes a share by 10 to 60% of itself, and typically moves a centre by 0.1 eV, or by 0.3 for an early metal's d and 0.7 for a metal's p."}, "notes": ["Our DFT code projects the states on free atoms' orbitals, made orthogonal by Löwdin's method, and our own script averages over energy, so counts and shares are approximate.", "A shell's centre is the mean energy of the middle 80% of its filled states, over all its element's atoms, and its marks are the means around their 10% and 90% points. Its count includes its share of the bonds, so a formally empty shell has one too.", "What a shell has below the lowest energy that is counted, as in the 2s bands of N, O and F, is left out, so its count can be short.", "Energies are from the valence-band top, and states are counted down to −12 eV, or −17 for Bi 6s. A shell may have gaps between its marks, so its centre is a mean and needn't be a level. Weight in a distant band can pull a mark far out, and the centre too.", "The shares of the highest filled and the lowest empty state are means over any states that are degenerate with them. Those within 0.3 eV can differ, since a flatter band nearby can outweigh that state.", "The rest of the states lies in shells that aren't named, such as most elements' outer s, or in no orbital, as between the atoms. Most metals' empty p shells aren't projected on, so their neighbours' counts and shares take in part of that weight.", "The empty d shell of Ra is projected on for the shares, and not for the counts.", "The d shell of Ra is wide enough to take in part of the neighbours' states, so its weight in the filled states can be too high.", "These states are calculated without spin–orbit coupling, which would split Bi 6p and Br 4p.", "The remaining notes are on the crystal's structure and ground state.", "Nearly all the compounds of Ra from which the hull is built are copies of like elements' compounds, so a missing competing phase is likelier than usual.", "Without spin–orbit coupling, a wide gap in r²SCAN+rVV10 of an oxide of Bi is typically within about 10% of the measured edge of absorption.", "With spin–orbit coupling a gap in r²SCAN+rVV10 is usually too narrow, so it needn't be nearer the real one than the gap without."], "structure": {"cell": {"a": 6.08, "b": 13.595, "c": 5.802}, "sites": [["Ra", "4c", 0, 0.116, 0.25], ["Bi", "4c", 0, 0.4286, 0.25], ["O", "8e", 0.2796, 0, 0], ["Br", "4c", 0, 0.7505, 0.25]], "relaxed_in": "r²SCAN+rVV10", "starting_structure": "a calculated one, made by putting other elements into a structure from the Materials Project or the Crystallography Open Database, with its cell estimated from like compounds, by learned potentials and a fit to DFT's volumes"}, "values": {"filled_shells": {"Bi 6s": {"electrons_per_atom": 1.6, "centre_eV": -8.26, "lower_mark_eV": -9.9, "upper_mark_eV": -1.5}, "Bi 6p": {"electrons_per_atom": 1.5, "centre_eV": -2.93, "lower_mark_eV": -4.1, "upper_mark_eV": -0.9}, "O 2p": {"electrons_per_atom": 5.1, "centre_eV": -1.9, "lower_mark_eV": -5.1, "upper_mark_eV": -0.7}, "Br 4p": {"electrons_per_atom": 5.7, "centre_eV": -1.88, "lower_mark_eV": -2.8, "upper_mark_eV": -1.2}}, "shares_within_0.3_eV_of_the_valence_band_top_percent": {"O 2p": 66, "Bi 6s": 13, "Bi 6p": 11, "Br 4p": 5, "Ra 6d": 2, "the rest": 4}, "shares_within_0.3_eV_of_the_conduction_band_bottom_percent": {"Bi 6p": 53, "Ra 6d": 10, "O 2p": 4, "Br 4p": 4, "Bi 6s": 2, "the rest": 27}, "shares_of_the_highest_filled_state_percent": {"O 2p": 69, "Bi 6s": 13, "Bi 6p": 8, "Br 4p": 5, "Ra 6d": 1, "the rest": 4}, "shares_of_the_lowest_empty_state_percent": {"Bi 6p": 58, "Ra 6d": 4, "Br 4p": 4, "the rest": 34}}, "ground_state": {"method": "r²SCAN+rVV10", "program": "our DFT code", "energy_above_hull_meV_per_atom": 0, "magnetic_order": "none"}, "run_times": {"this_property": ["Our DFT code, r²SCAN+rVV10 single point with density of states, 2 runs (10 atoms, 5×5×5 k-mesh, 10×10×10 k-mesh for the density of states): 52 to 65 s each on 16 vCPUs (Intel Xeon).", "Of these, the runs added for the analysis of the shells (methods run: r²SCAN+rVV10) used 17 vCPU-minutes.", "Of these, the runs added for the analysis of the band edges (methods run: r²SCAN+rVV10) used 14 vCPU-minutes.", "A calculation may also rest on runs that weren't added for it."]}}